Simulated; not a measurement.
{"formula": "Ni2PtSe4", "space_group": "P-1", "property": "magnetic ground state among collinear orders", "method": {"name": "r²SCAN", "program": "dft", "known_error": "On metals of V to Ni other than oxides and halides in our tests, it told rightly whether a magnet has a net moment or is an antiferromagnet in 82 of 96, made strong magnets' net moments 14% too large on average, and gave moments to 13 of 22 that have no magnetic order. Its competing phases and elements may have used any of our builds. Put on one zero, their energies agreed within 0.13 meV per atom in nine of ten, but about one magnetic run in fifty ended in another state."}, "notes": ["The values leave out spin–orbit coupling."], "values": {"magnetic_order": "none", "kind_of_order_is_decided_in_this_method": true, "net_moment_μB_per_formula_unit": 0.0}, "structure": {"cell": {"a": 3.886, "b": 5.946, "c": 6.145, "alpha": 66.83, "beta": 79.27, "gamma": 84.61}, "sites": [["Ni", "2i", 0.3672, 0.3221, 0.4438], ["Pt", "1a", 0, 0, 0], ["Se", "2i", 0.0915, 0.456, 0.747], ["Se", "2i", 0.4224, 0.0354, 0.2581]], "relaxed_in": "r²SCAN", "starting_structure": "a calculated one from the Alexandria database"}, "ground_state": {"method": "r²SCAN", "program": "dft", "energy_above_hull_meV_per_atom": 72}, "notes_on_the_results": {"notes": ["No lower state came from starting with parallel or opposed spins."]}}